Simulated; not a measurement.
{"formula": "Ba3PbBr8", "space_group": "I4/mmm", "property": "spin–orbit splittings at the band edges", "method": {"name": "r²SCAN with spin–orbit coupling", "program": "dft", "known_error": "In our tests on 11 semiconductors with no atom heavier than tellurium, r²SCAN's split-off energies were typically 5% under the measured ones (in Carrier and Wei, arXiv:cond-mat/0403409), while its gaps are usually too narrow, and its spin splittings have had only one test against measurement (Sakano et al., arXiv:1205.3005)."}, "notes": ["The bands, and so the gap, were made self-consistent with spin–orbit coupling, with no atom moved.", "The crystal has an inversion, which with time reversal keeps every level twofold, so no band's spins are split.", "The ground state's gap with the coupling is from another run, whose band edges were sought in another way.", "Coordinates of k are in the reciprocal axes of the conventional cell.", "The remaining notes are on the crystal's structure and ground state.", "Without spin–orbit coupling, the gap in r²SCAN+rVV10 of a halide of Tl or Pb is typically about 10% too narrow.", "With spin–orbit coupling a gap in r²SCAN+rVV10 is usually too narrow, so it needn't be nearer the real one than the gap without."], "values": {"r²SCAN_gap_without_the_coupling_eV": 4.06, "r²SCAN_gap_with_the_coupling_eV": 3.28, "valence_top_at": "Γ", "conduction_bottom_at": "near k = (0, 0, 0.33)", "valence_spin_splitting_meV": 0, "valence_spin_splitting_coefficient_α_eV_Å": 0, "conduction_spin_splitting_meV": 0, "conduction_spin_splitting_coefficient_α_eV_Å": 0}, "structure": {"cell": {"a": 7.578, "c": 15.139}, "sites": [["Ba", "2a", 0, 0, 0], ["Ba", "4d", 0, 0.5, 0.25], ["Pb", "2b", 0, 0, 0.5], ["Br", "16m", 0.2442, 0.2442, 0.3776]], "relaxed_in": "r²SCAN+rVV10", "starting_structure": "a calculated one, made by putting other elements into a structure from the Materials Project or the Crystallography Open Database and relaxing it with the learned potential PET-OMat"}, "ground_state": {"method": "r²SCAN+rVV10", "program": "dft", "energy_above_hull_meV_per_atom": 35, "magnetic_order": "none"}, "notes_on_the_results": {"notes": ["Without the coupling, neither edge is a threefold level that lies clear of the other bands, so no split-off energy is given."]}, "run_times": {"this_property": ["r²SCAN single point, 2 runs (12 atoms): 6 s (3×3×3 k-mesh) and 16 s (5×5×5 k-mesh) on 4 vCPUs (Intel Xeon).", "r²SCAN single point with band energies, 3 runs (12 atoms, 3×3×3 k-mesh): from 8 s (bands at 5 k-points) to 18 s (bands at 41 k-points) on 4 vCPUs (Intel Xeon), summing to 43 s.", "r²SCAN+SOC single point with band energies (12 atoms, 3×3×3 k-mesh, with a search for the band edges over many further k-points): 12 s on 16 vCPUs (Intel Xeon).", "Together these used 7.5 vCPU-minutes."]}}